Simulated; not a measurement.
{"step": "CO* → C* + O*", "covered_by": "CO*, 10 in the cell, or 9.1 a nm²", "face": "Ir(211)", "about": "Part of a network of reactions for the thermal atomic layer deposition of Ir on itself. The slab was cut from the crystal at rev-vdW-DF2's lattice (a = 3.859 Å), and is 8.5 Å thick, with its lowest 50% of atoms held. It has (111) terraces three atoms wide, between (100) steps. In rev-vdW-DF2's tests of this slab with Cl, CO and an adatom, a finer k-mesh than the energies' moved an energy of adsorption by up to 0.008 eV (0.4%), a wider cell (where the site was the same) by 0.009 eV (0.5%), and more held layers by 0.02 eV (1.2%), where the percentages are of those energies' mean size.", "method": "Plane-wave PAW DFT in our DFT code. rev-vdW-DF2 made the structures and vibrations, from starts that learned potentials proposed, and r²SCAN+rVV10, optB88-vdW and RPBE are single points on those structures. optB88-vdW is close kin to rev-vdW-DF2, so their agreement shows little. RPBE has no dispersion, so it binds large fragments too weakly, to the slab and to each other. A star marks what is adsorbed. Energies are electronic, with no zero-point energy unless they say so. PET-MAD ran with D3 dispersion. The slab is Ir72, with its lowest 36 atoms held, in a cell of 1.09 nm² by 25 Å, with a dipole correction. Its k-mesh is 2×2 shifted for structures and 3×3 shifted for energies, which are extrapolated from a Gaussian smearing of 0.2 eV. Each energy had a search for lower electronic states. rev-vdW-DF2's also tested for a magnet, and the other methods have spin only where it found one. In a bond or a structure the slab's atoms are marked (s) and the layer's (l), and z is from the slab's highest atom under the layer alone. Atoms count as bonded within 1.22 times the sum of their covalent radii plus 0.1 Å, and hollows of different stacking aren't told apart. Wavenumbers are with the slab held still, so by the reduced mass the stretch of a bond to one of its atoms is too low, by up to about half where that atom is much the lighter. The layer is held still too, so the stretch of a heavy atom's bond to one of its light atoms can be several times too low. The layer's copies are spectators, and whatever the equation names is added to them. Every structure has that same count, which stay whole on the slab but are arranged anew, and its energy is taken against the layer alone, as its own search arranged it, which needn't be the lowest way. What is added can squeeze the spectators into the rest of a small cell, which can cost more than on a wide face at this coverage. Only a metal atom that is added, bare or in a complex, may bond to spectators, and not if one of its ligands is their like. Any other bond to one counts as another species, and so as another step. Whether such a layer would form, or last at a process's temperature, isn't tested here. Each reactant and product is at its lowest found, in a cell of its own with the whole layer.", "the_layer_alone_in_rev-vdW-DF2": {"copies_by_their_bonds": {"C to 1 Ir": 10}}, "search": "The learned potential PET-MAD began 18 scans and 40 guesses with the bonds half made, tried tops in 64 further arrangements of the spectators, and refined the lowest. DFT tried 3 of its lowest paths, and a lower one may exist. Moves between sites, of the spectators too, are taken to be faster than the step.", "known_errors": ["Against 15 barriers of small molecules on Ru, Rh, Ir and NiAl, derived from measurements (three are those of functionals that match molecular beams, one of them RPBE), the mean absolute error was 0.41 eV (46% of the mean size) in rev-vdW-DF2, 0.50 (55%) in r²SCAN+rVV10, 0.35 (39%) in optB88-vdW and 0.16 (18%) in RPBE. On average rev-vdW-DF2 put the 7 from the gas 0.56 eV (77%) too low, the 5 splittings on the surface 0.29 eV (31%) too low and the 3 recombinations 0.28 eV (22%) too high. In rev-vdW-DF2, 29 differences between them of over 0.2 eV (0.87 on average) were 58% off, and 86% had the right sign. So rev-vdW-DF2 missed our pass mark (0.2 eV and 25%, with differences under 50% off and 85% right in sign). RPBE met it. Trends between faces are barely tested. No measured case had a halogen, a precursor or a large ligand, or was on Mo or a silicide.", "That check is of clean faces. Among spectators only two values were checked, water's binding among O on Ru and CO's barrier to burning among O on Rh (with 0.44 of a layer, against the measured 0.5), and the mean absolute error was 0.18 eV (20% of the mean size) in rev-vdW-DF2, 0.33 (37%) in r²SCAN+rVV10, 0.18 (21%) in optB88-vdW and 0.27 (30%) in RPBE. These are too few for a pass.", "A lower arrangement may exist. A fragment that is no step's reactant has seldom had such a start.", "Of 161 random states and tops on covered faces, a search twice as long from another seed found one lower by over 0.1 eV for 29 (18%), by 1.12 eV at most, and only a higher one for 25. It found one for 1 of the 2 that had none.", "In 14 random cases with no spin in the narrower cells, VASP's r²SCAN+rVV10 gave the saddles' heights over their two ends within 0.008 eV of this program's on average (1.0% of their mean size), and 0.04 eV at worst."], "outcome": "The top is a saddle that was converged on DFT's forces, with a negative curvature along its mode. DFT relaxations from its two sides gave the structures before and after it. Those could stop at 0.05 eV/Å, so either may be a shelf and no true minimum.", "top_above_the_reactants_eV": {"covered": {"rev-vdW-DF2": 2.7, "r²SCAN+rVV10": 2.84, "optB88-vdW": 2.84, "RPBE": 2.93, "range": "0.23 eV, 8% of their mean size (0.14 eV without RPBE)"}, "clean": {"rev-vdW-DF2": 2.07, "r²SCAN+rVV10": 2.1, "optB88-vdW": 2.17, "RPBE": 2.54}}, "top_above_the_free_molecule_eV": {"covered": {"rev-vdW-DF2": 1.07, "r²SCAN+rVV10": 0.98, "optB88-vdW": 1.25, "RPBE": 2.05, "range": "1.07 eV, 80% of their mean size (0.27 eV without RPBE)", "signs": "agree"}, "clean": {"rev-vdW-DF2": -0.38, "r²SCAN+rVV10": -0.62, "optB88-vdW": -0.23, "RPBE": 0.39}}, "top_above_the_products_eV": {"covered": {"rev-vdW-DF2": 1.08, "r²SCAN+rVV10": 1.23, "optB88-vdW": 1.05, "RPBE": 0.92, "range": "0.31 eV, 29% of their mean size (0.18 eV without RPBE)"}, "clean": {"rev-vdW-DF2": 1.3, "r²SCAN+rVV10": 1.4, "optB88-vdW": 1.34, "RPBE": 1.45}}, "reaction_energy_eV": {"covered": {"rev-vdW-DF2": 1.63, "r²SCAN+rVV10": 1.61, "optB88-vdW": 1.79, "RPBE": 2.01, "range": "0.40 eV, 23% of their mean size (0.18 eV without RPBE)", "signs": "agree"}, "clean": {"rev-vdW-DF2": 0.77, "r²SCAN+rVV10": 0.7, "optB88-vdW": 0.83, "RPBE": 1.08}}, "rise_of_the_top_from_the_clean_face_eV": {"rev-vdW-DF2": 1.46, "r²SCAN+rVV10": 1.59, "optB88-vdW": 1.47, "RPBE": 1.66, "range": "0.20 eV, 13% of their mean size (0.13 eV without RPBE)", "signs": "agree"}, "rates": {"about": "By transition-state theory, at kT/h over the highest in free energy of the top and the two sides, with no tunnelling, diffusion or count of equivalent paths. Where two fragments meet, a constant is per site, and is to be multiplied by both coverages. The adsorbate's atoms vibrate harmonically on a rigid slab, with imaginary modes and those under 50 cm⁻¹ raised to that, which understates the entropy of what is loosely bound. They leave out the layer's own vibrations and the entropy of its arrangements.", "°C": [200, 300, 400], "forward": {"rev-vdW-DF2_zero_point_change_to_the_top_eV": -0.09, "rev-vdW-DF2_prefactor_over_the_top_at_300_°C_per_s": "2.4e+12", "log10_rate_constant_per_s": {"rev-vdW-DF2": [-15.5, -10.6, -7.1], "r²SCAN+rVV10": [-17.0, -11.8, -8.2], "optB88-vdW": [-17.0, -11.8, -8.2], "RPBE": [-17.9, -12.6, -8.9], "range": [2.4, 2.0, 1.8], "range_without_RPBE": [1.5, 1.2, 1.1]}}, "backward": {"rev-vdW-DF2_zero_point_change_to_the_top_eV": -0.04, "rev-vdW-DF2_prefactor_over_the_top_at_300_°C_per_s": "9.9e+12", "log10_rate_constant_per_s": {"rev-vdW-DF2": [2.0, 3.9, 5.3], "r²SCAN+rVV10": [0.3, 2.6, 4.2], "optB88-vdW": [2.2, 4.2, 5.5], "RPBE": [3.6, 5.3, 6.5], "range": [3.3, 2.7, 2.3], "range_without_RPBE": [1.9, 1.6, 1.3]}}, "from_the_gas": {"about": "Of an ideal gas that is trapped at every collision, and then either leaves or takes this step, on 15 sites a nm². It assumes a free way to where the path begins, which may be a ready hole in the layer, so the real chance may be orders of magnitude lower.", "collisions_per_site_and_s_at_10_Pa": [15000.0, 14000.0, 13000.0], "log10_chance_per_collision_if_the_way_in_is_free": {"rev-vdW-DF2": [-15.3, -13.3, -11.8], "r²SCAN+rVV10": [-14.3, -12.4, -11.1], "optB88-vdW": [-17.2, -14.8, -13.1], "RPBE": [-25.7, -21.8, -19.1], "range": [11.4, 9.4, 8.0], "range_without_RPBE": [2.9, 2.4, 2.0]}}}, "in_rev-vdW-DF2": {"apart": {"CO*": "C to 1 Ir", "C*": "C to 5 Ir", "O*": "O to 2 Ir"}, "along_the_path": {"before": {"eV_against_the_top_on_the_structures_mesh": -1.99, "parting_C1–O2_Å": 1.22, "bonded": "C to 4 Ir"}, "top": {"eV_against_the_top_on_the_structures_mesh": 0.0, "parting_C1–O2_Å": 2.17, "bonded": "C to 4 Ir; O to 1 Ir"}, "after": {"eV_against_the_top_on_the_structures_mesh": -0.41, "parting_C1–O2_Å": 3.11, "bonded": "C to 5 Ir; O to 1 Ir"}}, "at_the_top": {"bonds_to_the_slab_Å": {"C1–Ir(s)": [2.04, 2.05, 2.08, 2.09], "O2–Ir(s)": [1.85]}, "bader_charge_e": -1.04, "bader_charges_e": {"C1": -0.39, "O2": -0.65}, "work_function_eV": {"the_layer_alone": 6.43, "with_it": 6.42}, "wavenumbers_cm-1": "365i 237 272 473 523 623", "to_the_nearest_spectators_Å": ["O2–C(l) 2.74", "O2–C(l) 2.75", "C1–C(l) 3.12"], "structure_Å": "C1 0.00 0.00 -0.18; O2 1.21 1.47 0.86; Ir(s) 1.51 -0.34 -1.53; Ir(s) -0.63 1.41 -1.52; Ir(s) -2.04 -0.33 0.09; Ir(s) 0.08 -2.06 0.10; Ir(s) 1.82 2.23 -0.71; C(l) 3.55 0.07 1.14; C(l) -0.58 3.54 1.16; C(l) -0.02 -2.28 1.94"}}, "run_times": ["a search for a fragment's layers with the learned potential PET-MAD (116 atoms): 2,679 s on 16 vCPUs (AMD EPYC).", "anneals by molecular dynamics, and relaxations with a learned potential, and not DFT (92 atoms): 145 s on one shared H100.", "relaxations with a learned potential, and not DFT (92 atoms): 2 s on one shared H100.", "rev-vdW-DF2 relaxation of a slab in our DFT code, 4 runs (92 atoms): 121 to 552 s each on 16 vCPUs (AMD EPYC).", "rev-vdW-DF2 single point on a slab in our DFT code, with a search for lower electronic states, 3 runs (92 to 94 atoms): 45 to 770 s each on 16 vCPUs (AMD EPYC, Intel Xeon).", "a search for a fragment's poses with the learned potential PET-MAD (74 atoms): 159 s on 16 vCPUs (AMD EPYC).", "a search for a step's saddles with the learned potential PET-MAD, 2 runs (74 to 94 atoms): 866 to 1,148 s each on 16 vCPUs (AMD EPYC, Intel Xeon).", "a search for a fragment's poses among spectators with the learned potential PET-MAD (94 atoms): 359 s on 16 vCPUs (Intel Xeon).", "rev-vdW-DF2 search for a saddle and its ends in our DFT code, with the learned potential PET-MAD choosing the steps (94 atoms): 1,041 s on 16 vCPUs (AMD EPYC).", "r²SCAN+rVV10 single point on a slab in our DFT code, with a search for lower electronic states, 2 runs (92 to 94 atoms): 160 to 243 s each on 16 vCPUs (AMD EPYC).", "optB88-vdW single point on a slab in our DFT code, with a search for lower electronic states, 2 runs (92 to 94 atoms): 72 to 175 s each on 16 vCPUs (AMD EPYC, Intel Xeon).", "RPBE single point on a slab in our DFT code, with a search for lower electronic states, 2 runs (92 to 94 atoms): 74 to 97 s each on 16 vCPUs (AMD EPYC, Intel Xeon).", "rev-vdW-DF2 force constants of an adsorbate by finite differences in our DFT code (94 atoms): 295 s on 16 vCPUs (Intel Xeon)."]}